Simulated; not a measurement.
{"formula": "BaBe2MnF8", "space_group": "C2/m", "property": "magnetic ground state among collinear orders", "method": {"name": "r²SCAN+U (U = 1.7 eV on Mn)", "program": "dft", "known_error": "On oxides and halides with a U in our tests, it told rightly whether a magnet has a net moment or is an antiferromagnet in 158 of 184, missed measured ordered moments by 0.3 μB on average, and gave an order to 10 of 11 that really have none. Its competing phases and elements may have used any of our builds. Put on one zero, their energies agreed within 0.13 meV per atom in nine of ten, but about one magnetic run in fifty ended in another state."}, "notes": ["The moments are spins alone, and a site's is that within a sphere whose radius is about 0.4 of its atom's shortest bond.", "In our tests on five chlorides and bromides, the gap in r²SCAN with a U was up to 1.5 eV too narrow. We have tested no fluoride, whose gap may be several eV too narrow."], "caution": "Some of these results are doubtful; see the notes after them.", "structure": {"cell": {"a": 8.117, "b": 5.319, "c": 7.844, "beta": 94.68}, "sites": [["Ba", "2a", 0, 0, 0], ["Be", "4i", 0.3783, 0, 0.7206], ["Mn", "2c", 0, 0, 0.5], ["F", "4i", 0.2482, 0, 0.5709], ["F", "4i", 0.3139, 0, 0.9035], ["F", "8j", 0.0134, 0.2595, 0.2897]], "relaxed_in": "r²SCAN+U (U = 1.7 eV on Mn)", "starting_structure": "a calculated one from the Alexandria database"}, "values": {"magnetic_order": "ferromagnetic", "kind_of_order_is_decided_in_this_method": false, "net_moment_μB_per_formula_unit": 5.0, "magnetisation_T": 0.35, "site_moments_μB": {"Mn": 4.21}, "list_of_orders": [{"order": "spins opposed in half of the Mn–Mn pairs at 4.85 Å and all at 7.84 Å", "energy_meV_per_magnetic_atom": -0.1}, {"order": "spins opposed in half of the Mn–Mn pairs at 4.85 Å and none at 7.84 Å", "energy_meV_per_magnetic_atom": -0.1}, {"order": "spins opposed in none of the Mn–Mn pairs at 4.85 Å and all at 7.84 Å", "energy_meV_per_magnetic_atom": 0.0}, {"order": "parallel spins", "energy_meV_per_magnetic_atom": 0}, {"order": "spins opposed in all of the Mn–Mn pairs at 4.85 Å and none at 7.84 Å", "energy_meV_per_magnetic_atom": 0.1}]}, "ground_state": {"method": "r²SCAN+U", "program": "dft", "energy_above_hull_meV_per_atom": 36}, "notes_on_the_results": {"notes": ["By their coarse meshes of k-points, the list's energies can be several meV off.", "The lowest orders that were compared lie within 1 meV per magnetic atom of each other, so in this method the crystal would order only below about 10 K, if at all, unless other pairs of spins couple more strongly.", "The magnetic order is undecided, since the lowest states are too close to rank with confidence. One of them has opposed spins and no net moment, and the values are for another.", "No state is clearly lower than this one, of those found from six collinear starts. The list's distances and energies, per Mn, are from rougher runs with fewer k-points, on the structure relaxed from parallel spins. With the full k-points, and relaxed only where that promised a gain, the best other state lies 0.1 meV per Mn lower. That is so slight that parallel spins are shown by convention. The gap depends on the order: in r²SCAN+U and on the same k-points, another state, with opposed spins and no net moment, has a gap that is 0.12 eV wider. The list leaves out further states, from +0.1 up."]}}